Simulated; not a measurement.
{"material": "amorphous Ge₀.₆Ga₀.₄O₁.₈ on 4H-SiC", "family": "amorphous insulators on GaN and silicon carbide", "design": {"channel": "4H-SiC", "host": "Ge", "guest": "Ga", "share": 0.4, "nitrogen": 0}, "what": "one periodic stack of amorphous Ge₀.₆Ga₀.₄O₁.₈ and 4H-SiC(0001), with two interfaces", "formula": "Ga16C120Ge24H24O84Si120", "method": "Quenched from the melt with the learned potential PET-MAD, and partly relaxed in r²SCAN with the channel's inner planes held. The barriers use this stack's line-up, HSE06 edges for the channel, and dielectric-dependent PBE0 edges for the vibrating glass. The channel is two mirrored halves, whose backs are capped with hydrogen and face each other across a gap.", "check_against_measurements": {"summary": "Barriers for holes were compared with 18 photoemission values from three groups, mostly of simple oxides on GaN. A change of insulator within one group's values was 0.63 eV off, against 1.03 eV for predicting no change, but among the metal oxides alone it was hardly better than predicting no change. Barriers for electrons failed the same check (1.6 eV off, no better than no change), and oxynitrides, the interface's own dipole and the other properties are unchecked.", "properties": {"barrier for holes": {"bar": "missed, with an error in a change of 0.63 eV, where 0.5 was allowed and predicting no change gives 1.03", "least_change_taken_as_resolved": "0.65 eV"}}, "failed": {"barrier for electrons": "an error in a change of 1.63 eV, against a bar of 0.50 and 1.60 for predicting no change"}}, "known_limit": "Against 12 measured cases on GaN and SiC, ten of this method's conduction edges were within about 0.8 eV, as often high as low. MgO's was about 3 eV too low, and that of an oxide of Al and Ti 1.5 eV too high. So a change in the barrier for electrons between insulators was no better than predicting none.", "caveats": ["By our own rule, a cell is partly crystallised if its cations' strongest Bragg peak is over half a perfect crystal's. Glassy ones have 0.15 to 0.4 of it, and some lie between.", "The hybrid's gaps of these glasses can miss those of real films by about 2 eV either way. Silica's is 9.9 eV against a measured 8.9 (Afanas'ev and Stesmans, 2000), and MgO's barriers on GaN are 2.3 eV for holes and 0.1 for electrons, against a measured 1.2 and 2.8 (Supardan and colleagues, 2019)."], "quench_ps": 13.8, "partly_crystallised": false, "strongest_bragg_peak_of_the_cations": 0.227, "barriers_ev": {"electrons": -0.074, "holes": 2.83}, "r2scan_gap_at_one_k_point_ev": 2.304, "largest_force_left_ev_angstrom": 0.233, "structure_from_learned_potential": {"lattice_angstrom": [[9.228, 5.328, 0.0], [-9.228, 5.328, 0.0], [0.0, 0.0, 46.436]], "sites_fractional": [["Si", 0.0056, 0.505, 0.59], ["Si", 0.1734, 0.8379, 0.5924], ["Si", 0.003, 0.0084, 0.5902], ["Si", 0.1649, 0.338, 0.5899], ["Si", 0.338, 0.6749, 0.5915], ["Si", 0.3297, 0.1698, 0.5903], ["Si", 0.5014, 0.5036, 0.5895], ["Si", 0.6726, 0.8398, 0.5899], ["Si", 0.5066, 0.0083, 0.5908], ["Si", 0.667, 0.3372, 0.5889], ["Si", 0.8324, 0.6671, 0.5912], ["Si", 0.8343, 0.1677, 0.5888], ["C", 0.1701, 0.6717, 0.5767], ["C", 0.337, 0.0053, 0.5775], ["C", 0.1668, 0.1724, 0.576], ["C", 0.3336, 0.5043, 0.5778], ["C", 0.5045, 0.84, 0.577], ["C", 0.4988, 0.335, 0.5762], ["C", 0.6687, 0.6702, 0.5764], ["C", 0.8374, 0.0041, 0.5754], ["C", 0.6696, 0.1718, 0.5765], ["C", 0.8364, 0.5035, 0.5767], ["C", 0.0025, 0.8372, 0.5794], ["C", 0.0002, 0.3364, 0.5763], ["Si", 0.1675, 0.668, 0.5364], ["Si", 0.334, 0.0006, 0.5366], ["Si", 0.1665, 0.1676, 0.5357], ["Si", 0.3332, 0.5009, 0.5364], ["Si", 0.5004, 0.8344, 0.5364], ["Si", 0.4994, 0.3332, 0.5358], ["Si", 0.6671, 0.6673, 0.536], ["Si", 0.8341, 0.0004, 0.5355], ["Si", 0.6666, 0.1671, 0.5358], ["Si", 0.8341, 0.5009, 0.5361], ["Si", 0.0004, 0.8337, 0.5371], ["Si", 0.0002, 0.3338, 0.5357], ["C", 0.1667, 0.5, 0.5225], ["C", 0.3333, 0.8333, 0.5225], ["C", 0.1667, 1.0, 0.5225], ["C", 0.3333, 0.3333, 0.5225], ["C", 0.5, 0.6667, 0.5225], ["C", 0.5, 0.1667, 0.5225], ["C", 0.6667, 0.5, 0.5225], ["C", 0.8333, 0.8333, 0.5225], ["C", 0.6667, 1.0, 0.5225], ["C", 0.8333, 0.3333, 0.5225], ["C", 0.0, 0.6667, 0.5225], ["C", 0.0, 0.1667, 0.5225], ["Si", 0.1667, 0.5, 0.4817], ["Si", 0.3333, 0.8333, 0.4817], ["Si", 0.1667, 1.0, 0.4817], ["Si", 0.3333, 0.3333, 0.4817], ["Si", 0.5, 0.6667, 0.4817], ["Si", 0.5, 0.1667, 0.4817], ["Si", 0.6667, 0.5, 0.4817], ["Si", 0.8333, 0.8333, 0.4817], ["Si", 0.6667, 1.0, 0.4817], ["Si", 0.8333, 0.3333, 0.4817], ["Si", 0.0, 0.6667, 0.4817], ["Si", 0.0, 0.1667, 0.4817], ["C", 0.1667, 0.6667, 0.4681], ["C", 0.3333, 0.0, 0.4681], ["C", 0.1667, 0.1667, 0.4681], ["C", 0.3333, 0.5, 0.4681], ["C", 0.5, 0.8333, 0.4681], ["C", 0.5, 0.3333, 0.4681], ["C", 0.6667, 0.6667, 0.4681], ["C", 0.8333, 0.0, 0.4681], ["C", 0.6667, 0.1667, 0.4681], ["C", 0.8333, 0.5, 0.4681], ["C", 0.0, 0.8333, 0.4681], ["C", 0.0, 0.3333, 0.4681], ["Si", 0.1667, 0.6667, 0.4275], ["Si", 0.3333, 0.0, 0.4275], ["Si", 0.1667, 0.1667, 0.4275], ["Si", 0.3333, 0.5, 0.4275], ["Si", 0.5, 0.8333, 0.4275], ["Si", 0.5, 0.3333, 0.4275], ["Si", 0.6667, 0.6667, 0.4275], ["Si", 0.8333, 0.0, 0.4275], ["Si", 0.6667, 0.1667, 0.4275], ["Si", 0.8333, 0.5, 0.4275], ["Si", 0.0, 0.8333, 0.4275], ["Si", 0.0, 0.3333, 0.4275], ["C", 1.0, 0.5, 0.414], ["C", 0.1667, 0.8333, 0.414], ["C", 0.0, 0.0, 0.414], ["C", 0.1667, 0.3333, 0.414], ["C", 0.3333, 0.6667, 0.414], ["C", 0.3333, 0.1667, 0.414], ["C", 0.5, 0.5, 0.414], ["C", 0.6667, 0.8333, 0.414], ["C", 0.5, 1.0, 0.414], ["C", 0.6667, 0.3333, 0.414], ["C", 0.8333, 0.6667, 0.414], ["C", 0.8333, 0.1667, 0.414], ["Si", 1.0, 0.5, 0.3733], ["Si", 0.1667, 0.8333, 0.3733], ["Si", 0.0, 0.0, 0.3733], ["Si", 0.1667, 0.3333, 0.3733], ["Si", 0.3333, 0.6667, 0.3733], ["Si", 0.3333, 0.1667, 0.3733], ["Si", 0.5, 0.5, 0.3733], ["Si", 0.6667, 0.8333, 0.3733], ["Si", 0.5, 1.0, 0.3733], ["Si", 0.6667, 0.3333, 0.3733], ["Si", 0.8333, 0.6667, 0.3733], ["Si", 0.8333, 0.1667, 0.3733], ["C", 0.1667, 0.6667, 0.3597], ["C", 0.3333, 0.0, 0.3597], ["C", 0.1667, 0.1667, 0.3597], ["C", 0.3333, 0.5, 0.3597], ["C", 0.5, 0.8333, 0.3597], ["C", 0.5, 0.3333, 0.3597], ["C", 0.6667, 0.6667, 0.3597], ["C", 0.8333, 0.0, 0.3597], ["C", 0.6667, 0.1667, 0.3597], ["C", 0.8333, 0.5, 0.3597], ["C", 0.0, 0.8333, 0.3597], ["C", 0.0, 0.3333, 0.3597], ["H", 0.1667, 0.6667, 0.3366], ["H", 0.3333, 0.0, 0.3366], ["H", 0.1667, 0.1667, 0.3366], ["H", 0.3333, 0.5, 0.3366], ["H", 0.5, 0.8333, 0.3366], ["H", 0.5, 0.3333, 0.3366], ["H", 0.6667, 0.6667, 0.3366], ["H", 0.8333, 0.0, 0.3366], ["H", 0.6667, 0.1667, 0.3366], ["H", 0.8333, 0.5, 0.3366], ["H", 0.0, 0.8333, 0.3366], ["H", 0.0, 0.3333, 0.3366], ["Si", 0.0046, 0.506, 0.001], ["Si", 0.1642, 0.8355, 0.9977], ["Si", 0.0004, 0.0095, 0.9988], ["Si", 0.1728, 0.3391, 0.0022], ["Si", 0.3341, 0.6708, 0.999], ["Si", 0.3391, 0.1743, 0.9979], ["Si", 0.5033, 0.5023, 0.0016], ["Si", 0.6673, 0.8352, 0.0005], ["Si", 0.5002, 0.0011, 0.9975], ["Si", 0.6696, 0.3356, 0.9999], ["Si", 0.8353, 0.6712, 0.0007], ["Si", 0.8367, 0.1714, 0.0001], ["C", 0.1693, 0.6724, 0.0135], ["C", 0.3342, 0.0035, 0.0113], ["C", 0.1709, 0.1701, 0.0131], ["C", 0.3375, 0.5057, 0.0138], ["C", 0.5007, 0.8367, 0.0126], ["C", 0.5034, 0.3358, 0.0137], ["C", 0.6683, 0.6695, 0.0145], ["C", 0.8331, 0.0036, 0.0134], ["C", 0.6675, 0.1675, 0.0127], ["C", 0.8351, 0.5032, 0.0135], ["C", 0.0007, 0.8402, 0.0124], ["C", 0.003, 0.3367, 0.0141], ["Si", 0.1674, 0.6682, 0.0539], ["Si", 0.3334, 0.0006, 0.053], ["Si", 0.1676, 0.1665, 0.054], ["Si", 0.334, 0.5013, 0.0545], ["Si", 0.4998, 0.8342, 0.0537], ["Si", 0.5004, 0.3332, 0.0542], ["Si", 0.667, 0.6671, 0.0547], ["Si", 0.8332, 0.0006, 0.0541], ["Si", 0.6664, 0.1662, 0.0538], ["Si", 0.8334, 0.5005, 0.0542], ["Si", 0.0005, 0.835, 0.0536], ["Si", 0.0003, 0.3337, 0.0545], ["C", 0.1667, 0.5, 0.0677], ["C", 0.3333, 0.8333, 0.0677], ["C", 0.1667, 1.0, 0.0677], ["C", 0.3333, 0.3333, 0.0677], ["C", 0.5, 0.6667, 0.0677], ["C", 0.5, 0.1667, 0.0677], ["C", 0.6667, 0.5, 0.0677], ["C", 0.8333, 0.8333, 0.0677], ["C", 0.6667, 1.0, 0.0677], ["C", 0.8333, 0.3333, 0.0677], ["C", 0.0, 0.6667, 0.0677], ["C", 0.0, 0.1667, 0.0677], ["Si", 0.1667, 0.5, 0.1084], ["Si", 0.3333, 0.8333, 0.1084], ["Si", 0.1667, 1.0, 0.1084], ["Si", 0.3333, 0.3333, 0.1084], ["Si", 0.5, 0.6667, 0.1084], ["Si", 0.5, 0.1667, 0.1084], ["Si", 0.6667, 0.5, 0.1084], ["Si", 0.8333, 0.8333, 0.1084], ["Si", 0.6667, 1.0, 0.1084], ["Si", 0.8333, 0.3333, 0.1084], ["Si", 0.0, 0.6667, 0.1084], ["Si", 0.0, 0.1667, 0.1084], ["C", 0.1667, 0.6667, 0.122], ["C", 0.3333, 0.0, 0.122], ["C", 0.1667, 0.1667, 0.122], ["C", 0.3333, 0.5, 0.122], ["C", 0.5, 0.8333, 0.122], ["C", 0.5, 0.3333, 0.122], ["C", 0.6667, 0.6667, 0.122], ["C", 0.8333, 0.0, 0.122], ["C", 0.6667, 0.1667, 0.122], ["C", 0.8333, 0.5, 0.122], ["C", 0.0, 0.8333, 0.122], ["C", 0.0, 0.3333, 0.122], ["Si", 0.1667, 0.6667, 0.1627], ["Si", 0.3333, 0.0, 0.1627], ["Si", 0.1667, 0.1667, 0.1627], ["Si", 0.3333, 0.5, 0.1627], ["Si", 0.5, 0.8333, 0.1627], ["Si", 0.5, 0.3333, 0.1627], ["Si", 0.6667, 0.6667, 0.1627], ["Si", 0.8333, 0.0, 0.1627], ["Si", 0.6667, 0.1667, 0.1627], ["Si", 0.8333, 0.5, 0.1627], ["Si", 0.0, 0.8333, 0.1627], ["Si", 0.0, 0.3333, 0.1627], ["C", 1.0, 0.5, 0.1761], ["C", 0.1667, 0.8333, 0.1761], ["C", 0.0, 0.0, 0.1761], ["C", 0.1667, 0.3333, 0.1761], ["C", 0.3333, 0.6667, 0.1761], ["C", 0.3333, 0.1667, 0.1761], ["C", 0.5, 0.5, 0.1761], ["C", 0.6667, 0.8333, 0.1761], ["C", 0.5, 1.0, 0.1761], ["C", 0.6667, 0.3333, 0.1761], ["C", 0.8333, 0.6667, 0.1761], ["C", 0.8333, 0.1667, 0.1761], ["Si", 1.0, 0.5, 0.2169], ["Si", 0.1667, 0.8333, 0.2169], ["Si", 0.0, 0.0, 0.2169], ["Si", 0.1667, 0.3333, 0.2169], ["Si", 0.3333, 0.6667, 0.2169], ["Si", 0.3333, 0.1667, 0.2169], ["Si", 0.5, 0.5, 0.2169], ["Si", 0.6667, 0.8333, 0.2169], ["Si", 0.5, 1.0, 0.2169], ["Si", 0.6667, 0.3333, 0.2169], ["Si", 0.8333, 0.6667, 0.2169], ["Si", 0.8333, 0.1667, 0.2169], ["C", 0.1667, 0.6667, 0.2305], ["C", 0.3333, 0.0, 0.2305], ["C", 0.1667, 0.1667, 0.2305], ["C", 0.3333, 0.5, 0.2305], ["C", 0.5, 0.8333, 0.2305], ["C", 0.5, 0.3333, 0.2305], ["C", 0.6667, 0.6667, 0.2305], ["C", 0.8333, 0.0, 0.2305], ["C", 0.6667, 0.1667, 0.2305], ["C", 0.8333, 0.5, 0.2305], ["C", 0.0, 0.8333, 0.2305], ["C", 0.0, 0.3333, 0.2305], ["H", 0.1667, 0.6667, 0.2535], ["H", 0.3333, 0.0, 0.2535], ["H", 0.1667, 0.1667, 0.2535], ["H", 0.3333, 0.5, 0.2535], ["H", 0.5, 0.8333, 0.2535], ["H", 0.5, 0.3333, 0.2535], ["H", 0.6667, 0.6667, 0.2535], ["H", 0.8333, 0.0, 0.2535], ["H", 0.6667, 0.1667, 0.2535], ["H", 0.8333, 0.5, 0.2535], ["H", 0.0, 0.8333, 0.2535], ["H", 0.0, 0.3333, 0.2535], ["O", 0.827, 0.154, 0.6241], ["O", 0.2024, 0.0908, 0.87], ["O", 0.5172, 0.8618, 0.8233], ["Ge", 0.0155, 0.3964, 0.6535], ["O", 0.0261, 0.3529, 0.9257], ["O", 0.6184, 0.5571, 0.8136], ["Ge", 0.6565, 0.4944, 0.6411], ["Ga", 0.3505, 0.3369, 0.9326], ["O", 0.6089, 0.459, 0.6766], ["Ge", 0.8792, 0.4093, 0.7343], ["Ge", 0.9503, 0.1655, 0.708], ["O", 0.8238, 0.672, 0.9651], ["Ga", 0.3947, 0.8561, 0.9294], ["Ga", 0.7918, 0.2298, 0.7875], ["O", 0.3325, 0.6714, 0.964], ["O", 0.8548, 0.9866, 0.7234], ["O", 0.2085, 0.699, 0.9187], ["Ga", 0.0569, 0.7311, 0.9296], ["Ge", 0.8252, 0.994, 0.6478], ["Ge", 0.403, 0.8293, 0.7162], ["O", 0.3019, 0.1675, 0.6251], ["O", 0.7083, 0.4857, 0.8659], ["O", 0.6396, 0.5365, 0.761], ["Ga", 0.8612, 0.3689, 0.9422], ["O", 0.9528, 0.3491, 0.8117], ["Ge", 0.0725, 0.0295, 0.8978], ["O", 0.4537, 0.5291, 0.867], ["O", 0.3272, 0.433, 0.7517], ["O", 0.6965, 0.8558, 0.6243], ["O", 0.461, 0.286, 0.9098], ["O", 0.8354, 0.3264, 0.664], ["Ge", 0.6682, 0.6673, 0.9508], ["O", 0.7633, 0.3405, 0.7634], ["Ga", 0.1393, 0.3836, 0.8104], ["O", 0.8699, 0.0628, 0.8339], ["O", 0.9983, 0.1601, 0.6704], ["O", 0.1826, 0.343, 0.9665], ["O", 0.4947, 0.3368, 0.7216], ["O", 0.9942, 0.0386, 0.9641], ["O", 0.1647, 0.2996, 0.8417], ["O", 0.8209, 0.5122, 0.7158], ["O", 0.5183, 0.0185, 0.6268], ["O", 0.8521, 0.8662, 0.6679], ["O", 0.6765, 0.3266, 0.9644], ["O", 0.0138, 0.8411, 0.7148], ["Ge", 0.9421, 0.0353, 0.7995], ["Ge", 0.4038, 0.7333, 0.7977], ["Ga", 0.2065, 0.5352, 0.9349], ["O", 0.0077, 0.0387, 0.6261], ["O", 0.6731, 0.7777, 0.866], ["O", 0.5625, 0.9395, 0.7349], ["Ge", 0.5243, 0.6627, 0.8943], ["O", 0.6575, 0.6445, 0.9146], ["Ga", 0.3485, 0.8422, 0.6447], ["O", 0.364, 0.2025, 0.9626], ["O", 0.5053, 0.806, 0.9067], ["O", 0.0987, 0.0336, 0.8145], ["O", 0.3226, 0.5447, 0.8057], ["O", 0.5158, 0.5075, 0.9657], ["O", 0.3843, 0.8749, 0.6819], ["O", 0.1218, 0.2666, 0.7242], ["Ga", 0.1229, 0.6979, 0.7621], ["Ge", 0.7784, 0.9593, 0.8664], ["O", 0.1472, 0.3314, 0.6265], ["O", 0.0702, 0.5171, 0.7421], ["Ge", 0.5504, 0.0217, 0.8399], ["O", 0.0668, 0.2207, 0.7818], ["O", 0.3612, 0.6533, 0.721], ["O", 0.4998, 0.0029, 0.9618], ["O", 0.5109, 0.5004, 0.6244], ["Ga", 0.4696, 0.5063, 0.7823], ["O", 0.1505, 0.8306, 0.9631], ["Ge", 0.5574, 0.472, 0.848], ["O", 0.8146, 0.642, 0.6265], ["Ge", 0.2434, 0.1975, 0.8309], ["O", 0.0241, 0.507, 0.6249], ["O", 0.6761, 0.1834, 0.821], ["O", 0.7106, 0.2754, 0.9135], ["Ge", 0.179, 0.201, 0.6464], ["O", 0.0069, 0.5087, 0.9661], ["O", 0.4076, 0.0256, 0.9135], ["Ga", 0.6822, 0.898, 0.7569], ["O", 0.9529, 0.6606, 0.7762], ["O", 0.1511, 0.1851, 0.9215], ["O", 0.5351, 0.7258, 0.7753], ["O", 0.7094, 0.029, 0.6708], ["O", 0.9113, 0.3927, 0.8693], ["Ge", 0.6553, 0.5087, 0.7225], ["O", 0.6661, 0.8189, 0.9651], ["Ge", 0.6726, 0.1602, 0.6552], ["Ge", 0.1936, 0.9736, 0.7226], ["O", 0.2679, 0.7653, 0.7883], ["O", 0.3138, 0.3066, 0.6716], ["O", 0.8563, 0.1898, 0.9641], ["O", 0.6974, 0.6921, 0.7159], ["O", 0.544, 0.1788, 0.6747], ["O", 0.3355, 0.2926, 0.7945], ["O", 0.1964, 0.0757, 0.7525], ["O", 0.2491, 0.8464, 0.734], ["Ge", 0.0259, 0.2056, 0.9462], ["O", 0.8342, 0.8589, 0.7823], ["O", 0.3486, 0.6902, 0.6261], ["O", 0.1315, 0.4691, 0.6818], ["O", 0.8541, 0.2494, 0.7178], ["O", 0.915, 0.0413, 0.8924], ["O", 0.6582, 0.3394, 0.6245], ["Ge", 0.2229, 0.2472, 0.7609], ["O", 0.3525, 0.5044, 0.9193], ["O", 0.7932, 0.0627, 0.7795], ["O", 0.8988, 0.5459, 0.9183], ["O", 0.4297, 0.2799, 0.8459], ["O", 0.0297, 0.8602, 0.9084], ["O", 0.4018, 0.0203, 0.8526], ["Ga", 0.7925, 0.664, 0.7849], ["Ge", 0.4423, 0.2588, 0.6866], ["Ga", 0.8505, 0.2444, 0.845], ["O", 0.1941, 0.8434, 0.6269], ["Ga", 0.3893, 0.131, 0.8818], ["O", 0.6892, 0.0649, 0.8676], ["Ge", 0.7966, 0.4293, 0.8895], ["Ga", 0.207, 0.4742, 0.7198], ["O", 0.2844, 0.0784, 0.6938], ["Ge", 0.8573, 0.8401, 0.7039], ["Ga", 0.5231, 0.1865, 0.9376]]}, "structure_after_r2scan": {"lattice_angstrom": [[9.228, 5.328, 0.0], [-9.228, 5.328, 0.0], [0.0, 0.0, 46.436]], "sites_fractional": [["Si", 0.9995, 0.4987, 0.5902], ["Si", 0.1702, 0.8339, 0.5921], ["Si", 0.0031, 0.0035, 0.5904], ["Si", 0.167, 0.3352, 0.5889], ["Si", 0.3355, 0.6696, 0.5912], ["Si", 0.3335, 0.1677, 0.5885], ["Si", 0.5, 0.5016, 0.5898], ["Si", 0.6712, 0.8386, 0.5894], ["Si", 0.503, 0.004, 0.5904], ["Si", 0.6644, 0.3367, 0.5897], ["Si", 0.8302, 0.6637, 0.5914], ["Si", 0.8386, 0.1703, 0.5896], ["C", 0.1665, 0.6667, 0.5773], ["C", 0.3353, 0.0009, 0.5769], ["C", 0.1669, 0.1679, 0.5757], ["C", 0.334, 0.5024, 0.5772], ["C", 0.5025, 0.8369, 0.577], ["C", 0.4992, 0.3347, 0.5757], ["C", 0.6675, 0.6692, 0.5767], ["C", 0.8376, 0.0039, 0.5764], ["C", 0.6695, 0.1702, 0.5778], ["C", 0.8338, 0.5008, 0.5767], ["C", 0.0004, 0.8333, 0.5792], ["C", 0.0015, 0.3351, 0.5759], ["Si", 0.1665, 0.6666, 0.5365], ["Si", 0.3336, 0.9996, 0.5361], ["Si", 0.1663, 0.1666, 0.5355], ["Si", 0.3335, 0.5006, 0.5361], ["Si", 0.5, 0.8338, 0.5362], ["Si", 0.4998, 0.3336, 0.5356], ["Si", 0.6668, 0.667, 0.5361], ["Si", 0.8345, 0.0008, 0.5358], ["Si", 0.667, 0.1672, 0.5362], ["Si", 0.8335, 0.5003, 0.5361], ["Si", 0.9999, 0.8329, 0.5369], ["Si", 0.0002, 0.3336, 0.5356], ["C", 0.1667, 0.5, 0.5225], ["C", 0.3333, 0.8333, 0.5225], ["C", 0.1667, 1.0, 0.5225], ["C", 0.3333, 0.3333, 0.5225], ["C", 0.5, 0.6667, 0.5225], ["C", 0.5, 0.1667, 0.5225], ["C", 0.6667, 0.5, 0.5225], ["C", 0.8333, 0.8333, 0.5225], ["C", 0.6667, 1.0, 0.5225], ["C", 0.8333, 0.3333, 0.5225], ["C", 0.0, 0.6667, 0.5225], ["C", 0.0, 0.1667, 0.5225], ["Si", 0.1667, 0.5, 0.4817], ["Si", 0.3333, 0.8333, 0.4817], ["Si", 0.1667, 1.0, 0.4817], ["Si", 0.3333, 0.3333, 0.4817], ["Si", 0.5, 0.6667, 0.4817], ["Si", 0.5, 0.1667, 0.4817], ["Si", 0.6667, 0.5, 0.4817], ["Si", 0.8333, 0.8333, 0.4817], ["Si", 0.6667, 1.0, 0.4817], ["Si", 0.8333, 0.3333, 0.4817], ["Si", 0.0, 0.6667, 0.4817], ["Si", 0.0, 0.1667, 0.4817], ["C", 0.1667, 0.6667, 0.4681], ["C", 0.3333, 0.0, 0.4681], ["C", 0.1667, 0.1667, 0.4681], ["C", 0.3333, 0.5, 0.4681], ["C", 0.5, 0.8333, 0.4681], ["C", 0.5, 0.3333, 0.4681], ["C", 0.6667, 0.6667, 0.4681], ["C", 0.8333, 0.0, 0.4681], ["C", 0.6667, 0.1667, 0.4681], ["C", 0.8333, 0.5, 0.4681], ["C", 0.0, 0.8333, 0.4681], ["C", 0.0, 0.3333, 0.4681], ["Si", 0.1667, 0.6667, 0.4275], ["Si", 0.3333, 0.0, 0.4275], ["Si", 0.1667, 0.1667, 0.4275], ["Si", 0.3333, 0.5, 0.4275], ["Si", 0.5, 0.8333, 0.4275], ["Si", 0.5, 0.3333, 0.4275], ["Si", 0.6667, 0.6667, 0.4275], ["Si", 0.8333, 0.0, 0.4275], ["Si", 0.6667, 0.1667, 0.4275], ["Si", 0.8333, 0.5, 0.4275], ["Si", 0.0, 0.8333, 0.4275], ["Si", 0.0, 0.3333, 0.4275], ["C", 1.0, 0.5, 0.414], ["C", 0.1667, 0.8333, 0.414], ["C", 0.0, 0.0, 0.414], ["C", 0.1667, 0.3333, 0.414], ["C", 0.3333, 0.6667, 0.414], ["C", 0.3333, 0.1667, 0.414], ["C", 0.5, 0.5, 0.414], ["C", 0.6667, 0.8333, 0.414], ["C", 0.5, 1.0, 0.414], ["C", 0.6667, 0.3333, 0.414], ["C", 0.8333, 0.6667, 0.414], ["C", 0.8333, 0.1667, 0.414], ["Si", 1.0, 0.5, 0.3733], ["Si", 0.1667, 0.8333, 0.3733], ["Si", 0.0, 0.0, 0.3733], ["Si", 0.1667, 0.3333, 0.3733], ["Si", 0.3333, 0.6667, 0.3733], ["Si", 0.3333, 0.1667, 0.3733], ["Si", 0.5, 0.5, 0.3733], ["Si", 0.6667, 0.8333, 0.3733], ["Si", 0.5, 1.0, 0.3733], ["Si", 0.6667, 0.3333, 0.3733], ["Si", 0.8333, 0.6667, 0.3733], ["Si", 0.8333, 0.1667, 0.3733], ["C", 0.1667, 0.6667, 0.3597], ["C", 0.3333, 0.0, 0.3597], ["C", 0.1667, 0.1667, 0.3597], ["C", 0.3333, 0.5, 0.3597], ["C", 0.5, 0.8333, 0.3597], ["C", 0.5, 0.3333, 0.3597], ["C", 0.6667, 0.6667, 0.3597], ["C", 0.8333, 0.0, 0.3597], ["C", 0.6667, 0.1667, 0.3597], ["C", 0.8333, 0.5, 0.3597], ["C", 0.0, 0.8333, 0.3597], ["C", 0.0, 0.3333, 0.3597], ["H", 0.1667, 0.6667, 0.3366], ["H", 0.3333, 0.0, 0.3366], ["H", 0.1667, 0.1667, 0.3366], ["H", 0.3333, 0.5, 0.3366], ["H", 0.5, 0.8333, 0.3366], ["H", 0.5, 0.3333, 0.3366], ["H", 0.6667, 0.6667, 0.3366], ["H", 0.8333, 0.0, 0.3366], ["H", 0.6667, 0.1667, 0.3366], ["H", 0.8333, 0.5, 0.3366], ["H", 0.0, 0.8333, 0.3366], ["H", 0.0, 0.3333, 0.3366], ["Si", 0.0002, 0.5002, 0.0008], ["Si", 0.1617, 0.8291, 0.9978], ["Si", 0.9963, 0.0024, 0.9996], ["Si", 0.1677, 0.333, 0.002], ["Si", 0.3312, 0.6659, 0.9986], ["Si", 0.3343, 0.1681, 0.9986], ["Si", 0.5001, 0.4971, 0.0018], ["Si", 0.6648, 0.8293, 0.0001], ["Si", 0.4983, 0.9976, 0.9983], ["Si", 0.6655, 0.3299, 0.0001], ["Si", 0.8323, 0.6652, 0.0008], ["Si", 0.8317, 0.1648, 0.0012], ["C", 0.1664, 0.6664, 0.0133], ["C", 0.3308, 0.9984, 0.0115], ["C", 0.167, 0.1654, 0.0133], ["C", 0.3335, 0.5005, 0.0134], ["C", 0.4985, 0.8317, 0.0123], ["C", 0.4996, 0.3307, 0.0138], ["C", 0.6661, 0.665, 0.0145], ["C", 0.8295, 0.9977, 0.0137], ["C", 0.6647, 0.1636, 0.0134], ["C", 0.8322, 0.4985, 0.0135], ["C", 0.9983, 0.8346, 0.0124], ["C", 0.9996, 0.3323, 0.0141], ["Si", 0.1669, 0.6669, 0.0539], ["Si", 0.3326, 0.9996, 0.0531], ["Si", 0.167, 0.1659, 0.0541], ["Si", 0.3333, 0.5005, 0.0543], ["Si", 0.4995, 0.8332, 0.0536], ["Si", 0.4999, 0.3324, 0.0543], ["Si", 0.6668, 0.6665, 0.0546], ["Si", 0.8322, 0.9992, 0.0543], ["Si", 0.6659, 0.1656, 0.0541], ["Si", 0.8329, 0.4996, 0.0542], ["Si", 1.0, 0.8339, 0.0537], ["Si", 0.9999, 0.3333, 0.0545], ["C", 0.1667, 0.5, 0.0677], ["C", 0.3333, 0.8333, 0.0677], ["C", 0.1667, 1.0, 0.0677], ["C", 0.3333, 0.3333, 0.0677], ["C", 0.5, 0.6667, 0.0677], ["C", 0.5, 0.1667, 0.0677], ["C", 0.6667, 0.5, 0.0677], ["C", 0.8333, 0.8333, 0.0677], ["C", 0.6667, 1.0, 0.0677], ["C", 0.8333, 0.3333, 0.0677], ["C", 0.0, 0.6667, 0.0677], ["C", 0.0, 0.1667, 0.0677], ["Si", 0.1667, 0.5, 0.1084], ["Si", 0.3333, 0.8333, 0.1084], ["Si", 0.1667, 1.0, 0.1084], ["Si", 0.3333, 0.3333, 0.1084], ["Si", 0.5, 0.6667, 0.1084], ["Si", 0.5, 0.1667, 0.1084], ["Si", 0.6667, 0.5, 0.1084], ["Si", 0.8333, 0.8333, 0.1084], ["Si", 0.6667, 1.0, 0.1084], ["Si", 0.8333, 0.3333, 0.1084], ["Si", 0.0, 0.6667, 0.1084], ["Si", 0.0, 0.1667, 0.1084], ["C", 0.1667, 0.6667, 0.122], ["C", 0.3333, 0.0, 0.122], ["C", 0.1667, 0.1667, 0.122], ["C", 0.3333, 0.5, 0.122], ["C", 0.5, 0.8333, 0.122], ["C", 0.5, 0.3333, 0.122], ["C", 0.6667, 0.6667, 0.122], ["C", 0.8333, 0.0, 0.122], ["C", 0.6667, 0.1667, 0.122], ["C", 0.8333, 0.5, 0.122], ["C", 0.0, 0.8333, 0.122], ["C", 0.0, 0.3333, 0.122], ["Si", 0.1667, 0.6667, 0.1627], ["Si", 0.3333, 0.0, 0.1627], ["Si", 0.1667, 0.1667, 0.1627], ["Si", 0.3333, 0.5, 0.1627], ["Si", 0.5, 0.8333, 0.1627], ["Si", 0.5, 0.3333, 0.1627], ["Si", 0.6667, 0.6667, 0.1627], ["Si", 0.8333, 0.0, 0.1627], ["Si", 0.6667, 0.1667, 0.1627], ["Si", 0.8333, 0.5, 0.1627], ["Si", 0.0, 0.8333, 0.1627], ["Si", 0.0, 0.3333, 0.1627], ["C", 1.0, 0.5, 0.1761], ["C", 0.1667, 0.8333, 0.1761], ["C", 0.0, 0.0, 0.1761], ["C", 0.1667, 0.3333, 0.1761], ["C", 0.3333, 0.6667, 0.1761], ["C", 0.3333, 0.1667, 0.1761], ["C", 0.5, 0.5, 0.1761], ["C", 0.6667, 0.8333, 0.1761], ["C", 0.5, 1.0, 0.1761], ["C", 0.6667, 0.3333, 0.1761], ["C", 0.8333, 0.6667, 0.1761], ["C", 0.8333, 0.1667, 0.1761], ["Si", 1.0, 0.5, 0.2169], ["Si", 0.1667, 0.8333, 0.2169], ["Si", 0.0, 0.0, 0.2169], ["Si", 0.1667, 0.3333, 0.2169], ["Si", 0.3333, 0.6667, 0.2169], ["Si", 0.3333, 0.1667, 0.2169], ["Si", 0.5, 0.5, 0.2169], ["Si", 0.6667, 0.8333, 0.2169], ["Si", 0.5, 1.0, 0.2169], ["Si", 0.6667, 0.3333, 0.2169], ["Si", 0.8333, 0.6667, 0.2169], ["Si", 0.8333, 0.1667, 0.2169], ["C", 0.1667, 0.6667, 0.2305], ["C", 0.3333, 0.0, 0.2305], ["C", 0.1667, 0.1667, 0.2305], ["C", 0.3333, 0.5, 0.2305], ["C", 0.5, 0.8333, 0.2305], ["C", 0.5, 0.3333, 0.2305], ["C", 0.6667, 0.6667, 0.2305], ["C", 0.8333, 0.0, 0.2305], ["C", 0.6667, 0.1667, 0.2305], ["C", 0.8333, 0.5, 0.2305], ["C", 0.0, 0.8333, 0.2305], ["C", 0.0, 0.3333, 0.2305], ["H", 0.1667, 0.6667, 0.2535], ["H", 0.3333, 0.0, 0.2535], ["H", 0.1667, 0.1667, 0.2535], ["H", 0.3333, 0.5, 0.2535], ["H", 0.5, 0.8333, 0.2535], ["H", 0.5, 0.3333, 0.2535], ["H", 0.6667, 0.6667, 0.2535], ["H", 0.8333, 0.0, 0.2535], ["H", 0.6667, 0.1667, 0.2535], ["H", 0.8333, 0.5, 0.2535], ["H", 0.0, 0.8333, 0.2535], ["H", 0.0, 0.3333, 0.2535], ["O", 0.85, 0.1725, 0.6258], ["O", 0.1618, 0.0278, 0.8722], ["O", 0.4643, 0.7914, 0.8259], ["Ge", 0.9426, 0.3387, 0.6501], ["O", 0.0069, 0.3275, 0.9255], ["O", 0.572, 0.4848, 0.8141], ["Ge", 0.6511, 0.4954, 0.6425], ["Ga", 0.3281, 0.2977, 0.9317], ["O", 0.6132, 0.4814, 0.6784], ["Ge", 0.8161, 0.3487, 0.7373], ["Ge", 0.8963, 0.1191, 0.7105], ["O", 0.8207, 0.6606, 0.9648], ["Ga", 0.3677, 0.8131, 0.9297], ["Ga", 0.7387, 0.1568, 0.7888], ["O", 0.3263, 0.6615, 0.9631], ["O", 0.8148, 0.9424, 0.7262], ["O", 0.1795, 0.6594, 0.9189], ["Ga", 0.0313, 0.6903, 0.9332], ["Ge", 0.7836, 0.9619, 0.6537], ["Ge", 0.3529, 0.7624, 0.7173], ["O", 0.3182, 0.167, 0.6236], ["O", 0.6732, 0.4313, 0.866], ["O", 0.5962, 0.4768, 0.7602], ["Ga", 0.8423, 0.3438, 0.9434], ["O", 0.9022, 0.2782, 0.8124], ["Ge", 0.0378, 0.9843, 0.9009], ["O", 0.4209, 0.4744, 0.8686], ["O", 0.2865, 0.3568, 0.7562], ["O", 0.6893, 0.8576, 0.6241], ["O", 0.4351, 0.241, 0.9097], ["O", 0.7743, 0.2884, 0.6659], ["Ge", 0.6628, 0.6542, 0.9507], ["O", 0.7083, 0.2761, 0.7673], ["Ga", 0.089, 0.314, 0.8134], ["O", 0.8231, 0.0002, 0.8351], ["O", 0.9316, 0.1081, 0.6734], ["O", 0.1685, 0.3299, 0.9659], ["O", 0.4494, 0.2991, 0.7194], ["O", 0.9866, 0.0252, 0.9648], ["O", 0.1155, 0.2303, 0.8446], ["O", 0.7725, 0.461, 0.7188], ["O", 0.5032, 0.0084, 0.6269], ["O", 0.7971, 0.8187, 0.6702], ["O", 0.668, 0.3154, 0.9648], ["O", 0.9574, 0.7786, 0.7163], ["Ge", 0.892, 0.9656, 0.8014], ["Ge", 0.3523, 0.6607, 0.8006], ["Ga", 0.1881, 0.5038, 0.9358], ["O", 0.015, 0.0254, 0.6268], ["O", 0.636, 0.7238, 0.8657], ["O", 0.5115, 0.8624, 0.7366], ["Ge", 0.4949, 0.6146, 0.8951], ["O", 0.64, 0.6153, 0.9149], ["Ga", 0.3239, 0.8149, 0.6456], ["O", 0.3514, 0.1871, 0.9629], ["O", 0.474, 0.7603, 0.9058], ["O", 0.0437, 0.9613, 0.818], ["O", 0.2717, 0.4738, 0.8089], ["O", 0.5123, 0.5003, 0.9664], ["O", 0.3382, 0.8219, 0.6838], ["O", 0.0676, 0.2273, 0.7248], ["Ga", 0.0735, 0.6291, 0.764], ["Ge", 0.7414, 0.9048, 0.8683], ["O", 0.157, 0.3226, 0.6246], ["O", 0.01, 0.4558, 0.7421], ["Ge", 0.5028, 0.9529, 0.8423], ["O", 0.0195, 0.1502, 0.7841], ["O", 0.2969, 0.5811, 0.7213], ["O", 0.4988, 0.9975, 0.9629], ["O", 0.5055, 0.4986, 0.6249], ["Ga", 0.4328, 0.4459, 0.7831], ["O", 0.1472, 0.813, 0.9633], ["Ge", 0.5157, 0.4081, 0.8496], ["O", 0.8096, 0.6398, 0.6266], ["Ge", 0.1925, 0.125, 0.8348], ["O", 0.9914, 0.48, 0.6253], ["O", 0.6237, 0.1126, 0.8223], ["O", 0.6867, 0.2338, 0.915], ["Ge", 0.178, 0.1826, 0.6399], ["O", 0.9969, 0.4971, 0.9654], ["O", 0.3822, 0.9832, 0.9153], ["Ga", 0.6339, 0.8209, 0.7584], ["O", 0.9106, 0.5975, 0.7805], ["O", 0.1256, 0.1545, 0.9206], ["O", 0.484, 0.655, 0.7779], ["O", 0.648, 0.9878, 0.6707], ["O", 0.872, 0.338, 0.8689], ["Ge", 0.6117, 0.4705, 0.7195], ["O", 0.6651, 0.8094, 0.9646], ["Ge", 0.6173, 0.1252, 0.6572], ["Ge", 0.136, 0.9027, 0.7253], ["O", 0.2214, 0.6958, 0.7891], ["O", 0.259, 0.2487, 0.6731], ["O", 0.8454, 0.1755, 0.9651], ["O", 0.6522, 0.6605, 0.7222], ["O", 0.4845, 0.1428, 0.6742], ["O", 0.2873, 0.2103, 0.7999], ["O", 0.1448, 0.0082, 0.7547], ["O", 0.1966, 0.7794, 0.7354], ["Ge", 0.0099, 0.1857, 0.9467], ["O", 0.7865, 0.7901, 0.7833], ["O", 0.3429, 0.6793, 0.6259], ["O", 0.0664, 0.4124, 0.6777], ["O", 0.7869, 0.1903, 0.7195], ["O", 0.8772, 0.9888, 0.8943], ["O", 0.648, 0.3407, 0.6251], ["Ge", 0.1842, 0.1788, 0.7672], ["O", 0.3338, 0.4691, 0.9203], ["O", 0.7413, 0.9904, 0.781], ["O", 0.8721, 0.5071, 0.9178], ["O", 0.3871, 0.2171, 0.8494], ["O", 0.9959, 0.8185, 0.9133], ["O", 0.3572, 0.9553, 0.8554], ["Ga", 0.7446, 0.594, 0.7855], ["Ge", 0.3671, 0.1881, 0.6901], ["Ga", 0.7987, 0.183, 0.8462], ["O", 0.186, 0.8373, 0.6269], ["Ga", 0.3554, 0.0785, 0.8834], ["O", 0.6483, 0.0075, 0.8693], ["Ge", 0.7673, 0.3837, 0.8902], ["Ga", 0.1302, 0.4179, 0.7147], ["O", 0.2248, 0.0119, 0.6969], ["Ge", 0.8099, 0.7964, 0.7062], ["Ga", 0.5064, 0.1512, 0.9384]]}, "definitions": "The barrier for holes is the channel's valence edge less the insulator's, and that for electrons is the insulator's conduction edge less the channel's. By our own rule, the glass's valence edge passes over one filled level for every 20 anions, which in oxides usually puts it 0.2 to 0.7 eV under the highest, and with nitrogen can put it further. Its conduction edge passes over up to as many empty levels that are spread over fewer than ten atoms.", "run_times": ["r²SCAN and HSE06 on the channel's crystal (8 atoms): 8 s on 16 vCPUs (Intel Xeon).", "melt, quench and vibrations of the glass with PET-MAD, 6 runs (112 atoms): 1,883 to 3,172 s each on 4 vCPUs (AMD EPYC).", "r²SCAN relaxation of the glass in the DFT code, 6 runs (112 atoms): 170 to 503 s each on 16 vCPUs (AMD EPYC, Intel Xeon).", "levels of the glass in the DFT code, once with HSE06 and twice with dielectric-dependent PBE0, 6 runs (112 atoms): 434 to 572 s each on 16 vCPUs (AMD EPYC).", "melt and quench of the insulator on the channel with PET-MAD, 10 runs (292 atoms): 1,064 to 2,584 s each on 16 vCPUs (AMD EPYC).", "r²SCAN relaxation of the stack in the DFT code, 10 runs (388 atoms): 235 to 606 s each on 16 vCPUs (AMD EPYC, Intel Xeon)."]}